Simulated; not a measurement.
{"formula": "ScAlO3", "space_group": "Pnma", "property": "point defect", "of": {"defect": "Mg on Al's site"}, "method": {"name": "HSE06 supercell at one k-point, with the atoms held where r²SCAN left them after a search in PBEsol, and corrected for its size", "program": "VASP 6.6.1, with our DFT code for the band gap and the permittivities, and pydefect 0.10.1 for the correction", "known_error": "Only two deep acceptors' levels were checked, which were 0.06 and 0.13 eV deeper than measured; it binds localised holes less deeply than our study in r²SCAN, by up to 2 eV in the widest gaps."}, "notes": ["Charges from +1 to −1 were calculated, in a supercell of 80 atoms whose images lie 9.9 Å apart. There, at one mean-value k-point, away from Γ, VASP relaxed seven defect structures with PBEsol, and then, with r²SCAN, the best at each charge that the defect held. A relaxation stops, often at its first step in the second functional, once it is predicted to gain under 4 meV more in the first or 8 meV in the second, and that gain is counted. One that runs out of steps may have up to 50 meV left. The size correction (after Kumagai and Oba) uses a static permittivity of 16 to 20 by axis.", "Only the nearest neighbours are listed, so longer bonds may be left out.", "The remaining notes are on the crystal's structure and ground state.", "The gap in r²SCAN is typically 20 to 30% too narrow, by our tests."], "caution": "Some of these results are doubtful; see the notes after them.", "values": {"host_band_gap_eV": 6.57, "stable_charges": [0, -1], "further_charges_may_be_stable": true, "transition_levels": [{"charges": "0/-1", "above_valence_band_eV": null, "below_conduction_band_eV": null}]}, "structure": {"cell": {"a": 5.223, "b": 7.211, "c": 4.929}, "sites": [["Sc", "4c", 0.0695, 0.25, 0.4784], ["Al", "4a", 0, 0, 0], ["O", "4c", 0.4555, 0.25, 0.6208], ["O", "8d", 0.1947, 0.5617, 0.6915]], "relaxed_in": "r²SCAN", "starting_structure": "a measured one from the Crystallography Open Database"}, "ground_state": {"method": "r²SCAN", "program": "our DFT code", "energy_above_hull_meV_per_atom": 15, "magnetic_order": "none"}, "notes_on_the_results": {"notes": ["VASP then ran HSE06 on two of the defect's structures and on the perfect cell, with the atoms held. Those are the states that were stable in r²SCAN or might become so, and the hybrid hasn't tested any other charge. The valence-band top is the perfect cell's highest level, moved by r²SCAN's step from its k-point to the true top, and the gap of 6.6 eV is HSE06's by our DFT code.", "As the Fermi level rises through the gap, the defect's charge goes from 0 to −1. (0/−1) isn't settled: at a charge of 0, the study in r²SCAN, with self-interaction taken out, traps its hole, and the hybrid binds it less than that study does, and by under 0.6 eV if at all, on a structure from that study. It isn't known whether the defect can turn positive.", "Counting from the valence-band top, the study from r²SCAN's energies, in the same gap, has (0/−1) at 0.84 eV. That study's energy at a charge of 0 isn't plain r²SCAN's, whose self-interaction tends to spread a carrier. The trapped hole's energy is taken from its orbital, as calculated in the same structure without that carrier.", "At a charge of −1, it has 6 O at 1.98 to 2.01 Å, where Al had 6 O at 1.88 to 1.91 Å.", "With self-interaction taken out, the study in r²SCAN traps a hole 0.84 eV from the valence-band top, at a charge of 0. Methods can differ by half an eV or more on such a carrier, even on one structure.", "These further numbers aren't settled. A state at a charge of 0 isn't counted, since a carrier is bound less than in r²SCAN with its self-interaction taken out. If it is counted, then by HSE06's own states, at 0 and −1, (0/−1) lies 0.49 eV above the valence-band top.", "No starting structure put a second hole into the first one's distortion, so a state with two may lie lower than any here, which would deepen its level or add one.", "HSE06 often makes so wide a gap too narrow, by a few tenths of an eV or, in the widest, by over 2 eV, so levels may lie further from one edge or both than is given, and one just inside the true gap may be missed."]}, "run_times": {"this_property": ["Our DFT code, r²SCAN single point (20 atoms, 72 k-points): 7 s on 4 vCPUs (AMD EPYC).", "Our DFT code, HSE06 single point with band energies (20 atoms, 36 k-points, bands at 4 k-points): 47 s on 16 vCPUs (AMD EPYC).", "Our DFT code, r²SCAN single point with band energies (20 atoms, 96 k-points, bands at 4 k-points): 13 s on 4 vCPUs (AMD EPYC).", "Our DFT code, r²SCAN DFPT Γ-point phonons, permittivity and Born charges with their ground state (20 atoms, 72 k-points, further k-points of its own for the field's response): 28 s on 16 vCPUs (AMD EPYC).", "pydefect, finite-size charge corrections, 14 runs: 2 to 3 s each on 4 vCPUs, summing to 32 s.", "Its runs, timed or not, include those on the perfect crystal, and the semilocal search for the defect's structures."]}}